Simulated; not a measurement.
{"material": "amorphous SiO₂/largely crystalline HfO₂ with an oxide layer of 75% Zr and 25% Dy", "family": "dipole layers between amorphous silica and largely crystalline hafnia", "design": {"dopant": "Dy", "codopant": "Zr", "share": 75}, "added_cations_1e14_per_cm2": {"Dy": 1.81, "Zr": 5.44}, "method": "Learned potentials made this structure. NEP89 quenched the two films, and PET-MAD relaxed them, and then, with every mass set to 25 u, melted the middle of the stack at 5000 K, held it at 3200 K for 4.5 ps, cooled it to 1400 K in 9 ps and then to 100 K, and relaxed it. r²SCAN in our DFT code at 500 eV (PAW, Γ point, dipole correction) then relaxed it for up to 12 steps, towards 0.12 eV/Å. Atoms tagged 0 stayed where the potentials put them, and those tagged 2 moved as one body. The undoped stacks' and crystalline oxides' values were calculated beforehand in our DFT code, with the same PAW files. A threshold shift is the vacuum step of a blank, which is the same stack with a layer of HfO₂, less this stack's. The learned potential is poor for open 4f shells, so it melted Y in place of Dy, and only the DFT relaxation tells the two apart. There Dy is trivalent, with its 4f electrons held in the core, so their levels are left out of the gap.", "check_against_measurements": "This method missed its check: for six elements, differences between mean shifts were 0.32 V off, where 0.25 was allowed and predicting no change gives 0.44. That supports a large change's direction, and not its size. The other quantities are unchecked. Measured with Dy alone, in other stacks: about −0.25 V from a 1 nm cap, of which an unknown share reached the interface (Van Elshocht et al., Journal of Vacuum Science and Technology B 27, 209, 2009). No measured shift was compared for Zr.", "limits": "There is no silicon channel, gate metal or fixed charge, and the layer was put at the interface by hand. The potentials have no explicit long-range electrostatics. PET-MAD's energies favour large dipoles more than r²SCAN's do, so it probably exaggerates differences between layers. The slab's free faces can set its gap. The melt's height is fixed by an assumed volume for each oxide, which the added thickness mostly repeats.", "note": "This is one small glass. Its step scatters from glass to glass by 0.6 to 1.2 V, depending on the layer, so only the mean of many is a prediction. A state's shares are as our DFT code divides it among the atoms, and another division would give other shares.", "caution": "Some of these results are doubtful; see the notes after them.", "zero_of_the_shifts": "The blank only adds HfO₂ to HfO₂, which should shift nothing, yet its vacuum step lies 0.26 ± 0.05 V from that of the stack with no layer, for an unknown cause. So the zero of these shifts is unsure by about that much, and those from the blank were mostly more negative than the measured ones. This layer's mean shift is negative from the blank and positive from the stack with no layer, so the calculation doesn't show which way it moves a threshold.", "threshold_shift_of_all_cells_V": {"mean": -0.199, "standard_error": 0.063, "cells": 128, "mean_from_the_stack_with_no_layer": 0.065}, "r2SCAN": {"vacuum_step_hafnia_less_silica_eV": -1.344, "slab_gap_eV": 3.906, "highest_filled_state_shares": {"Si": 0.0, "O": 0.94, "Hf": 0.05, "Zr": 0.01, "Dy": 0.0}, "lowest_empty_state_shares": {"Si": 0.0, "O": 0.38, "Hf": 0.6, "Zr": 0.01, "Dy": 0.0}, "threshold_shift_V": -1.057, "largest_force_left_eV_per_angstrom": 0.076, "dopants": {"Dy": {"effective_coordination_number": 5.79, "oxygen_bond_angstrom": 2.263, "share_of_its_oxygens_on_Si": 0.67, "share_of_its_oxygens_on_Hf": 0.33}, "Zr": {"effective_coordination_number": 5.48, "oxygen_bond_angstrom": 2.096, "share_of_its_oxygens_on_Si": 0.29, "share_of_its_oxygens_on_Hf": 0.68}}, "Si_O_Si_bridges": 42, "oxygens_on_one_Si": 12, "O_O_bonds": 0}, "structure_from_the_learned_potentials": {"cell_angstrom": [10.5, 10.5, 29.0], "elements": "Si O O O O O Si Si Si O O Si O O O O Si O Si O O Si Si O O O Si O O Si O O Si Si O Si O Si O O Si Si Si O O O O O Si O O O O O O O O O Si O O O Si O Si O Si O O O Si O Hf Hf Hf O O O O O O O O O O O O Hf Hf Hf O O Hf Hf Hf O Hf Hf O Hf Hf O O O O O Hf O O O Hf Hf O Hf O O O Hf O Hf O O O O O O O O Hf O O O O O O Hf Hf Hf O Hf O O O O O O O O Zr O Zr O O O Zr O Zr Zr Dy Zr O O O O O Dy O", "tags": "11100010111010010101100000010100011110001100100101010010101101101001010122221122211221111112112221212121112211112111221221111222221221212221112211111111111111111111111", "positions_angstrom": [[9.563, 6.181, 10.729], [9.128, 4.997, 9.715], [4.512, 10.372, 9.845], [1.648, 9.165, 5.535], [3.771, 7.743, 5.157], [7.476, 1.032, 5.798], [6.567, 8.868, 13.644], [8.667, 5.42, 8.211], [7.784, 8.561, 11.048], [2.583, 4.264, 16.097], [4.545, 2.024, 11.225], [5.131, 8.196, 5.944], [7.846, 2.154, 17.593], [7.151, 5.95, 8.091], [3.136, 3.356, 7.1], [4.448, 3.799, 13.447], [9.757, 3.975, 6.189], [9.558, 5.849, 12.318], [4.71, 3.02, 7.072], [2.368, 5.125, 11.568], [1.958, 4.518, 9.143], [0.182, 9.459, 6.151], [2.316, 7.725, 5.853], [6.136, 0.165, 7.82], [9.752, 8.157, 5.814], [8.655, 4.036, 7.377], [6.038, 0.501, 6.26], [0.734, 10.28, 12.7], [9.465, 2.635, 5.383], [2.07, 5.83, 10.129], [4.958, 1.707, 6.134], [1.26, 6.576, 5.434], [10.224, 6.617, 5.998], [3.666, 0.594, 11.046], [9.764, 4.73, 19.93], [5.642, 2.663, 10.176], [6.992, 9.335, 9.884], [5.891, 5.716, 7.102], [1.317, 1.88, 8.402], [0.708, 3.971, 6.906], [6.088, 0.059, 9.402], [5.947, 3.899, 12.753], [0.189, 0.71, 8.56], [9.818, 6.382, 7.57], [9.018, 9.35, 11.693], [0.458, 9.828, 7.727], [9.933, 0.17, 5.435], [5.953, 4.017, 11.052], [9.016, 1.282, 6.151], [6.138, 3.292, 15.919], [6.062, 6.858, 5.928], [10.317, 0.476, 10.137], [9.345, 1.273, 7.772], [4.539, 5.926, 7.994], [3.175, 6.994, 9.768], [2.402, 7.455, 7.463], [8.48, 7.296, 10.336], [9.585, 5.311, 5.26], [9.989, 0.147, 11.73], [3.698, 10.154, 12.355], [4.741, 8.423, 7.515], [9.071, 1.271, 12.512], [7.685, 2.816, 16.037], [5.104, 2.772, 8.616], [7.716, 1.315, 13.432], [5.697, 9.625, 5.438], [1.774, 3.389, 7.971], [0.628, 6.565, 10.395], [5.662, 4.224, 6.502], [6.081, 4.603, 19.851], [3.788, 7.325, 8.27], [6.706, 1.438, 10.054], [4.425, 4.512, 23.403], [7.925, 9.764, 23.421], [6.175, 1.847, 22.306], [7.925, 0.732, 22.029], [2.74, 7.33, 20.242], [0.062, 5.672, 14.864], [6.176, 8.47, 23.791], [4.426, 3.259, 21.818], [7.929, 8.514, 21.836], [10.45, 2.026, 16.115], [3.621, 6.607, 15.926], [6.173, 5.659, 23.836], [6.172, 0.413, 23.842], [4.595, 4.739, 17.749], [8.209, 10.248, 18.56], [2.623, 0.747, 18.725], [4.327, 8.594, 19.723], [6.162, 6.036, 18.355], [6.122, 7.347, 20.2], [4.425, 0.731, 22.021], [0.577, 3.811, 15.684], [2.62, 5.662, 17.563], [4.424, 9.766, 23.418], [0.924, 0.733, 22.022], [0.925, 4.513, 23.409], [4.43, 3.442, 19.57], [4.427, 8.511, 21.835], [4.372, 8.55, 16.236], [7.923, 4.511, 23.407], [4.499, 7.368, 18.116], [2.675, 0.416, 23.839], [2.716, 9.849, 20.155], [6.332, 2.061, 19.998], [2.648, 4.55, 19.372], [2.676, 7.102, 22.316], [9.671, 3.22, 23.782], [0.792, 10.118, 18.549], [9.603, 2.125, 19.942], [0.87, 3.505, 19.652], [1.126, 8.486, 19.703], [9.678, 8.472, 23.792], [7.713, 8.767, 19.818], [7.633, 7.598, 18.25], [1.902, 7.484, 13.241], [7.926, 5.987, 22.023], [9.674, 1.85, 22.31], [4.052, 9.889, 17.985], [9.676, 7.103, 22.317], [2.677, 5.66, 23.836], [2.818, 9.489, 15.444], [9.667, 7.685, 20.0], [1.16, 7.126, 18.194], [2.73, 2.123, 20.236], [2.676, 3.22, 23.774], [0.92, 3.26, 21.825], [9.676, 0.415, 23.843], [2.675, 1.849, 22.305], [7.924, 3.26, 21.821], [9.207, 7.031, 16.523], [9.675, 5.66, 23.837], [0.926, 5.984, 22.022], [5.975, 9.892, 19.818], [0.925, 8.51, 21.835], [9.907, 0.963, 17.703], [0.925, 9.767, 23.417], [6.176, 7.102, 22.315], [6.174, 3.218, 23.776], [6.087, 0.641, 18.266], [1.264, 3.746, 13.687], [7.956, 4.966, 18.213], [4.426, 5.985, 22.018], [2.675, 8.472, 23.789], [6.249, 9.709, 16.741], [2.262, 1.344, 10.972], [6.507, 5.12, 13.652], [5.172, 8.568, 14.371], [9.678, 6.193, 18.293], [6.736, 8.114, 12.199], [2.297, 9.351, 13.539], [6.828, 2.555, 12.922], [7.94, 1.562, 15.019], [6.32, 6.102, 16.222], [8.177, 8.825, 16.539], [1.158, 2.092, 18.258], [0.943, 5.776, 13.142], [4.899, 4.847, 15.51], [8.265, 5.964, 14.776], [7.964, 3.471, 19.638], [8.753, 3.99, 15.684], [0.556, 4.704, 17.655], [9.646, 10.013, 16.375], [7.754, 8.243, 14.594], [4.406, 1.886, 18.247], [2.708, 3.087, 12.234], [6.869, 10.438, 13.332]]}, "structure_after_r2SCAN": {"cell_angstrom": [10.5, 10.5, 29.0], "elements": "Si O O O O O Si Si Si O O Si O O O O Si O Si O O Si Si O O O Si O O Si O O Si Si O Si O Si O O Si Si Si O O O O O Si O O O O O O O O O Si O O O Si O Si O Si O O O Si O Hf Hf Hf O O O O O O O O O O O O Hf Hf Hf O O Hf Hf Hf O Hf Hf O Hf Hf O O O O O Hf O O O Hf Hf O Hf O O O Hf O Hf O O O O O O O O Hf O O O O O O Hf Hf Hf O Hf O O O O O O O O Zr O Zr O O O Zr O Zr Zr Dy Zr O O O O O Dy O", "tags": "11100010111010010101100000010100011110001100100101010010101101101001010122221122211221111112112221212121112211112111221221111222221221212221112211111111111111111111111", "positions_angstrom": [[9.625, 6.136, 10.719], [9.144, 4.974, 9.709], [4.856, 10.287, 9.977], [1.648, 9.165, 5.535], [3.771, 7.743, 5.157], [7.476, 1.032, 5.798], [6.773, 8.972, 13.406], [8.667, 5.42, 8.211], [8.063, 8.629, 10.918], [2.911, 4.36, 15.801], [4.826, 2.014, 11.238], [5.131, 8.196, 5.944], [8.181, 2.298, 17.352], [7.151, 5.95, 8.091], [3.136, 3.356, 7.1], [4.691, 3.822, 13.325], [9.757, 3.975, 6.189], [9.582, 5.882, 12.315], [4.71, 3.02, 7.072], [2.678, 5.089, 11.51], [1.994, 4.513, 9.127], [0.182, 9.459, 6.151], [2.316, 7.725, 5.853], [6.136, 0.165, 7.82], [9.752, 8.157, 5.814], [8.655, 4.036, 7.377], [6.038, 0.501, 6.26], [0.961, 10.378, 12.659], [9.465, 2.635, 5.383], [2.218, 5.775, 10.123], [4.958, 1.707, 6.134], [1.26, 6.576, 5.434], [10.224, 6.617, 5.998], [3.93, 0.605, 11.038], [10.123, 4.846, 19.62], [5.792, 2.71, 10.105], [7.451, 9.512, 9.726], [5.891, 5.716, 7.102], [1.317, 1.88, 8.402], [0.708, 3.971, 6.906], [6.349, 0.12, 9.383], [6.16, 4.002, 12.591], [0.189, 0.71, 8.56], [9.818, 6.382, 7.57], [9.286, 9.293, 11.723], [0.458, 9.828, 7.727], [9.933, 0.17, 5.435], [6.087, 4.104, 10.906], [9.016, 1.282, 6.151], [6.446, 3.432, 15.696], [6.062, 6.858, 5.928], [10.434, 0.462, 10.13], [9.345, 1.273, 7.772], [4.539, 5.926, 7.994], [3.205, 7.033, 9.769], [2.402, 7.455, 7.463], [8.718, 7.349, 10.198], [9.585, 5.311, 5.26], [10.182, 0.148, 11.721], [3.868, 10.277, 12.412], [4.741, 8.423, 7.515], [9.255, 1.298, 12.404], [7.974, 2.92, 15.796], [5.104, 2.772, 8.616], [7.886, 1.398, 13.272], [5.697, 9.625, 5.438], [1.774, 3.389, 7.971], [0.748, 6.395, 10.534], [5.662, 4.224, 6.502], [6.47, 4.705, 19.533], [3.788, 7.325, 8.27], [6.924, 1.561, 9.917], [4.826, 4.619, 23.066], [8.326, 9.872, 23.085], [6.576, 1.955, 21.97], [8.326, 0.84, 21.692], [3.138, 7.442, 19.897], [0.372, 5.764, 14.679], [6.577, 8.577, 23.454], [4.827, 3.366, 21.482], [8.33, 8.621, 21.499], [10.689, 2.111, 15.817], [3.935, 6.709, 15.686], [6.574, 5.766, 23.499], [6.572, 0.521, 23.506], [4.921, 4.875, 17.487], [8.596, 10.36, 18.216], [3.001, 0.862, 18.403], [4.725, 8.731, 19.419], [6.536, 6.152, 18.047], [6.526, 7.463, 19.884], [4.826, 0.839, 21.684], [0.855, 3.892, 15.456], [2.93, 5.749, 17.284], [4.825, 9.873, 23.081], [1.325, 0.84, 21.685], [1.326, 4.621, 23.072], [4.8, 3.56, 19.248], [4.828, 8.619, 21.498], [4.721, 8.641, 16.021], [8.324, 4.619, 23.07], [4.919, 7.509, 17.829], [3.076, 0.523, 23.502], [3.097, 9.966, 19.834], [6.698, 2.171, 19.696], [2.995, 4.657, 19.09], [3.077, 7.209, 21.979], [10.072, 3.327, 23.445], [1.182, 10.225, 18.242], [10.002, 2.229, 19.623], [1.224, 3.604, 19.325], [1.52, 8.592, 19.376], [10.079, 8.58, 23.455], [8.099, 8.887, 19.492], [8.005, 7.72, 17.934], [2.087, 7.53, 13.03], [8.326, 6.095, 21.686], [10.075, 1.958, 21.974], [4.466, 10.03, 17.708], [10.077, 7.21, 21.98], [3.078, 5.768, 23.5], [3.072, 9.534, 15.373], [10.055, 7.808, 19.666], [1.514, 7.236, 17.868], [3.112, 2.23, 19.899], [3.077, 3.328, 23.437], [1.321, 3.367, 21.488], [10.077, 0.522, 23.506], [3.076, 1.956, 21.968], [8.325, 3.367, 21.485], [9.538, 7.156, 16.208], [10.076, 5.768, 23.5], [1.327, 6.092, 21.686], [6.381, 10.012, 19.502], [1.326, 8.618, 21.498], [10.28, 1.028, 17.403], [1.326, 9.874, 23.081], [6.576, 7.21, 21.978], [6.575, 3.325, 23.439], [6.454, 0.768, 17.956], [1.4, 3.776, 13.471], [8.331, 5.082, 17.886], [4.827, 6.092, 21.681], [3.076, 8.58, 23.452], [6.608, 9.822, 16.44], [2.548, 1.361, 10.805], [6.669, 5.274, 13.438], [5.393, 8.633, 14.131], [10.027, 6.326, 17.986], [6.893, 8.223, 11.954], [2.482, 9.371, 13.503], [7.126, 2.72, 12.763], [8.117, 1.578, 14.864], [6.641, 6.237, 15.949], [8.535, 8.954, 16.228], [1.544, 2.207, 17.9], [1.127, 5.825, 12.924], [5.174, 4.956, 15.259], [8.518, 6.061, 14.514], [8.332, 3.588, 19.312], [9.041, 4.062, 15.363], [0.898, 4.808, 17.387], [10.06, 10.078, 16.064], [8.005, 8.374, 14.308], [4.789, 2.018, 17.921], [2.934, 3.044, 12.197], [6.984, 10.562, 13.088]]}, "notes_on_the_results": {"known_limit": "Where our DFT code holds a lanthanide's 4f shell in the core, it uses pslibrary's PAW files with an added f projector. That projector was set by agreement with VASP, so a repeat in VASP isn't wholly independent. "}, "run_times": ["melt and quench of 2 cells with the learned potential PET-MAD, 64 runs (167 atoms): 2,020 to 5,222 s each on 4 vCPUs (AMD EPYC, Intel Xeon).", "r²SCAN relaxation in our DFT code, 128 runs (167 atoms): 122 to 805 s each on 16 vCPUs (AMD EPYC, Intel Xeon).", "HSE06 single point in our DFT code, 4 runs (167 atoms): 458 to 646 s each on 16 vCPUs (AMD EPYC)."]}